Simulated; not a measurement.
{"formula": "Mn2FeGa", "space_group": "P4/mmm", "property": "magnetic ground state among collinear orders", "method": {"name": "r²SCAN", "program": "dft", "known_error": "On metals of V to Ni other than oxides and halides in our tests, it told rightly whether a magnet has a net moment or is an antiferromagnet in 82 of 96, made strong magnets' net moments 14% too large on average, and gave moments to 13 of 22 that have no magnetic order. Its competing phases and elements may have used any of our builds. Put on one zero, their energies agreed within 0.13 meV per atom in nine of ten, but about one magnetic run in fifty ended in another state."}, "notes": ["The moments are spins alone, and a site's is that within a sphere whose radius is about 0.4 of its atom's shortest bond.", "r²SCAN puts the magnetic metals Cr, Fe and Co too low in energy beside many of their compounds, so one that has been made can seem unstable, most of all where that element is among its competing phases.", "Plain r²SCAN's moments in the antiferromagnetic metals that we tested were about right where the measured ones are large, but 1 to 2 μB too high where those are about 2 μB or less. Plain r²SCAN also gives moments, small or large, to many metals that have no magnetic order.", "r²SCAN's large moments on Mn made several metals' volumes over 5% too large in our tests."], "caution": "Some of these results are doubtful; see the notes after them.", "values": {"magnetic_order": "antiferromagnetic", "kind_of_order_is_decided_in_this_method": true, "net_moment_μB_per_formula_unit": 0.0, "site_moments_μB": {"Mn": [3.46, -3.46, 3.36, -3.36], "Fe": [2.63, -2.63], "Ga": [0.07, -0.07]}, "list_of_orders": [{"order": "the ground state's order (spins opposed in 1/4 of the Fe–Mn pairs at 2.64 Å, half of the Mn–Mn pairs at 2.71 Å and none at 3.64 Å)", "energy_meV_per_magnetic_atom": -6.5}, {"order": "parallel spins", "energy_meV_per_magnetic_atom": 0}, {"order": "spins opposed in half of the Fe–Mn pairs at 2.64 Å, none of the Mn–Mn pairs at 2.71 Å and all at 3.64 Å", "energy_meV_per_magnetic_atom": 45}, {"order": "Fe opposed to Mn (spins opposed in all of the Fe–Mn pairs at 2.64 Å, none of the Mn–Mn pairs at 2.71 Å and none at 3.64 Å) (2.0 μB on Fe)", "energy_meV_per_magnetic_atom": 179}]}, "measured": ["Measured on Mn2FeGa (tetragonal Heusler (D0_22-type), I4/mmm): saturation moment per atom 0.1775 μB (5 K, magnetometry)."], "structure": {"cell": {"a": 3.868, "c": 3.554}, "sites": [["Mn", "2e", 0, 0.5, 0.5], ["Fe", "1a", 0, 0, 0], ["Ga", "1c", 0.5, 0.5, 0]], "relaxed_in": "r²SCAN", "starting_structure": "a calculated one from the Alexandria database"}, "ground_state": {"method": "r²SCAN", "program": "dft", "energy_above_hull_meV_per_atom": 35}, "notes_on_the_results": {"notes": ["By their coarse meshes of k-points, the list's energies can be several meV off.", "Spins are opposed in 1/4 of the Fe–Mn pairs at 2.63 Å and in half of the Mn–Mn pairs at 2.73 Å. The spins form (100) layers 1.9 Å apart, two up and two down.", "This is the lowest state found from 15 collinear starts. The list's distances and energies, per Mn or Fe atom, are from rougher runs with fewer k-points, on the structure relaxed from parallel spins. With the two compared states relaxed and with the full k-points, this state lies 21 meV per Mn or Fe atom below parallel spins. The list leaves out further states, from +60 up.", "In its magnetic order, a distortion strains the crystal by up to 0.3% and shifts atoms by up to 0.07 Å, which is averaged out in the structure that is given."]}}